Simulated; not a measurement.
{"formula": "CdZnSe2", "space_group": "Cm", "property": "point defect", "of": {"defect": "In on Cd's site", "site": ["Cd", "2a", 0, 0, 0]}, "method": {"name": "HSE06 supercell at one k-point, with the atoms held where r²SCAN+rVV10 left them after a search in PBEsol, and corrected for its size", "program": "VASP 6.6.1, with our DFT code for the band gap and the permittivities, and pydefect 0.10.1 for the correction", "known_error": "Twenty donors' levels were 0.13 eV from measured ones on average, but the eight deeper than 0.1 eV were 0.3 off and the worst 1.2."}, "notes": ["Charges from +1 to −1 were calculated, in a supercell of 48 atoms whose images lie 11.0 Å apart. There, at one mean-value k-point, away from Γ, VASP relaxed eleven defect structures with PBEsol, and then, with r²SCAN+rVV10, the best at each charge that the defect held. A relaxation stops, often at its first step in the second functional, once it is predicted to gain under 4 meV more in the first or 8 meV in the second, and that gain is counted. One that runs out of steps may have up to 50 meV left. The size correction (after Kumagai and Oba) uses a static permittivity of 9.7 to 9.8 by axis. Of two sites it is on the one that is lowest at a charge of +1, by 0.00 eV in PBEsol. Its other charges were started only there, and on another site its levels may differ.", "Only the nearest neighbours are listed, so longer bonds may be left out.", "A shallow level's depth isn't the hybrid's own, since the model takes its mass and permittivity from the study in r²SCAN.", "The remaining notes are on the crystal's structure and ground state.", "The gap in r²SCAN+rVV10 is typically 20 to 30% too narrow, by our tests."], "values": {"host_band_gap_eV": 1.85, "stable_charges": [1, 0], "transition_levels": [{"charges": "+1/0", "above_valence_band_eV": 1.83, "below_conduction_band_eV": 0.02, "kind": "shallow donor"}]}, "structure": {"cell": {"a": 13.726, "b": 4.123, "c": 7.23, "beta": 99.62}, "sites": [["Cd", "2a", 0, 0, 0], ["Cd", "2a", 0.2438, 0, 0.7335], ["Zn", "2a", 0.4926, 0, 0.484], ["Zn", "2a", 0.7485, 0, 0.2447], ["Se", "2a", 0.1949, 0, 0.0709], ["Se", "2a", 0.4381, 0, 0.7878], ["Se", "2a", 0.6731, 0, 0.5285], ["Se", "2a", 0.9295, 0, 0.3179]], "relaxed_in": "r²SCAN+rVV10", "starting_structure": "a calculated one from the Alexandria database"}, "ground_state": {"method": "r²SCAN+rVV10", "program": "our DFT code", "energy_above_hull_meV_per_atom": 10, "magnetic_order": "none"}, "notes_on_the_results": {"notes": ["VASP then ran HSE06 on two of the defect's structures and on the perfect cell, with the atoms held. Those are the states that were stable in r²SCAN or might become so, and the hybrid hasn't tested any other charge. The valence-band top is the perfect cell's highest level, moved by r²SCAN's step from its k-point to the true top, and the gap of 1.8 eV is HSE06's by our DFT code.", "As the Fermi level rises through the gap, the defect's charge goes from +1 to 0. (+1/0) is shallow: no deeper state of its electron was found, and a hydrogen-like model with a calculated band mass of 0.12 free-electron masses binds it by roughly 0.017 eV. No negative state was found to be stable in the gap.", "Counting from the valence-band top, the study from r²SCAN+rVV10's energies, in the same gap, has (+1/0) shallow, about 0.017 eV from the conduction-band bottom by a hydrogen-like model.", "At a charge of +1, it has 4 Se at 2.57 to 2.60 Å, where Cd had 4 Se at 2.63 Å.", "The remaining notes are on the crystal's structure and ground state.", "Another structure of this formula, one built by analogy in space group I-42d, lies 5 meV per atom below the crystal."]}, "run_times": {"this_property": ["Our DFT code, r²SCAN single point, 2 runs (8 atoms): 9 s (48 k-points) and 24 s (200 k-points) on 4 vCPUs (AMD EPYC).", "Our DFT code, r²SCAN single point with band energies, 3 runs (8 atoms): from 8 s (48 k-points, bands at 5 k-points) to 26 s (48 k-points, bands at 108 k-points) on 4 vCPUs (AMD EPYC), summing to 51 s.", "Our DFT code, HSE06 single point (8 atoms, 80 k-points): 1.8 min on 16 vCPUs (AMD EPYC).", "Our DFT code, r²SCAN DFPT Γ-point phonons, permittivity and Born charges with their ground state (8 atoms, 128 k-points, 363-point k-mesh for the density and further k-points of its own for the field's response): 2.2 min on 16 vCPUs (AMD EPYC).", "pydefect, finite-size charge corrections, 17 runs: 2 to 3 s each on 4 vCPUs, summing to 37 s.", "Its runs, timed or not, include those on the perfect crystal, and the semilocal search for the defect's structures."]}}